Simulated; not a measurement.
{"formula": "MnNiSb6", "space_group": "C2/m", "property": "relaxed structure and formation energy", "method": {"name": "r²SCAN", "program": "dft", "known_error": "On magnetic metals in our tests, it missed measured formation enthalpies by 0.08 eV per atom and volumes by 2% on average. Its competing phases and elements may have used any of our builds. Put on one zero, their energies agreed within 0.13 meV per atom in nine of ten, but about one magnetic run in fifty ended in another state."}, "notes": ["A learned potential took the relaxation's first steps, and DFT finished it. No distortion of lower symmetry was looked for, except any that an order of spins or orbitals brings, so the crystal may be unstable against one.", "The values with spin–orbit coupling rest on a further run, with no atom moved and the spins started along c. All the others leave it out.", "The hull is built from a list of measured and predicted phases of these elements, in the same method. Most of those were relaxed by a learned potential and then loosely by DFT, which in a few left the potential's cell as it was.", "In our tests the cohesive energies of 22 transition metals missed by 0.4 eV per atom on average, and a compound carries its elements' errors in proportion.", "The states at the Fermi level are averaged over about 0.1 eV.", "A label such as Sb1 counts that element's sites, in the structure's order.", "Our list of phases has no other structure of this formula, so none was compared.", "r²SCAN can give a metal moments that are too large, or that the real one lacks, and can choose the wrong order."], "structure": {"cell": {"a": 13.137, "b": 9.338, "c": 9.366, "beta": 134.62}, "sites": [["Mn", "4e", 0.25, 0.25, 0], ["Ni", "4f", 0.25, 0.25, 0.5], ["Sb", "4i", 0.165, 0, 0.5084], ["Sb", "4i", 0.1529, 0, 0.8065], ["Sb", "8j", -0.0069, 0.3444, 0.6521], ["Sb", "8j", 0.1552, 0.1597, 0.1635]], "relaxed_in": "r²SCAN", "before_relaxation": {"source": "a calculated one from the Alexandria database", "space_group": "C2/m", "cell": {"a": 12.985, "b": 9.254, "c": 9.211, "beta": 134.66}, "sites": [["Mn", "4e", 0.25, 0.25, 0], ["Ni", "4f", 0.25, 0.25, 0.5], ["Sb", "4i", 0.162, 0, 0.5034], ["Sb", "4i", 0.1673, 0, 0.8268], ["Sb", "8j", 0.0016, 0.3416, 0.6664], ["Sb", "8j", 0.1582, 0.1648, 0.157]]}}, "values": {"formation_energy_eV_per_atom": -0.101, "energy_above_hull_meV_per_atom": 42, "cohesive_energy_eV_per_atom": 2.99, "band_gap_eV": 0.0, "states_at_fermi_level_per_eV_per_atom": 0.44, "unenhanced_sommerfeld_coefficient_mJ_per_K2_per_mol_of_atoms": 1.05, "density_g_per_cm3": 6.86, "volume_Å3_per_atom": 25.56, "magnetic_order": "antiferromagnetic", "kind_of_order_is_decided_in_this_method": true, "net_moment_μB_per_formula_unit": 0.0, "formation_energy_with_spin_orbit_eV_per_atom": -0.098, "band_gap_with_spin_orbit_eV": 0.0, "states_at_fermi_level_with_spin_orbit_per_eV_per_atom": 0.45, "dimensions_of_bonding": 3, "is_polar": false, "nearest_neighbours_Å": {"Ni–Sb": 2.57, "Mn–Sb": 2.67}, "neighbours": {"Mn": "6 Sb (2 at 2.67, 2 at 2.70 and 2 at 2.71 Å) [octahedron, angles 83 to 97°]", "Ni": "6 Sb (2 at 2.57, 2 at 2.58 and 2 at 2.61 Å) [octahedron, angles 84 to 96°]", "Sb1": "2 Ni at 2.61 Å (127° apart) and 2 Sb at 2.91 and 2.97 Å", "Sb2": "2 Mn at 2.67 Å and 2 Sb at 2.91 and 2.97 Å", "Sb3": "1 Ni at 2.57 Å, 1 Mn at 2.71 Å and 2 Sb at 2.91 and 2.98 Å", "Sb4": "1 Ni at 2.58 Å, 1 Mn at 2.70 Å and 2 Sb at 2.91 and 2.98 Å"}, "lowest_mixture_of_other_formulas": [{"formula": "Sb", "share_of_atoms": 0.625}, {"formula": "MnNiSb", "space_group": "F-43m", "share_of_atoms": 0.375, "formation_energy_eV_per_atom": -0.38, "structure_is_from": "the Materials Project"}], "energy_above_that_mixture_meV_per_atom": 42}, "notes_on_the_results": {"notes": ["The formation energy is relative to antiferromagnetic δ-Mn (lower in r²SCAN than its usual form), ferromagnetic fcc Ni and rhombohedral Sb.", "The relaxed crystal is itself among the listed phases, one from Alexandria."]}, "run_times": {"relaxation_and_ground_state": ["The learned potential PET-OMat, first guess at the structure, which DFT may not use (16 atoms): 8 s on 4 vCPUs (Intel Xeon).", "r²SCAN single point (16 atoms, 3×3×3 k-mesh, spin-polarised): 51 s on 4 vCPUs (Intel Xeon).", "r²SCAN single point, 15 runs (spin-polarised): from 8 s (16 atoms, 105 k-points, light settings) to 69 s (16 atoms, 6×6×6 k-mesh) on 16 vCPUs, summing to 8.0 min.", "r²SCAN relaxation, 3 runs (16 atoms, spin-polarised): from 27 s (105 k-points, 7 steps) to 1.7 min (6×6×6 k-mesh, 6 steps) on 16 vCPUs, summing to 3.4 min.", "r²SCAN single point with band energies (16 atoms, 6×6×6 k-mesh, bands at 299 k-points, spin-polarised): 58 s on 16 vCPUs (AMD EPYC).", "r²SCAN single point with density of states (16 atoms, 45 k-points, 360-point k-mesh for the density of states, spin-polarised): 76 s on 16 vCPUs (Intel Xeon).", "r²SCAN+SOC single point with density of states (16 atoms, 45 k-points, 360-point k-mesh for the density of states): 69 s on 16 vCPUs (AMD EPYC).", "Together these used 4.0 vCPU-hours."]}}